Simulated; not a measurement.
{"formula": "Ba3(VO)2(PO4)4", "space_group": "P-1", "property": "point defect", "of": {"defect": "Mn on V's site"}, "method": {"name": "r²SCAN supercell at one k-point, searched from several starting structures in PBEsol, relaxed in VASP, given its energies by single points in our DFT code, corrected for its size, and set against HSE06's band edges", "program": "VASP 6.6.1 for the supercells' structures, with our DFT code for their energies, our DFT code for the band edges and the permittivity, and pydefect 0.10.1 for the correction", "known_error": "Twenty-nine levels of Ti to Cu, nearly all in tetrahedral semiconductors, were 0.2 eV from measured ones on average, but both in gaps of over 3.5 eV were 0.8 too high; formation energies were 0.5 eV off for Schottky and Frenkel pairs, nearly all in halides, and a like calculation of neutral oxygen vacancies was 0.8 eV off. All those tests but the oxygen vacancies' had VASP's energies for the supercells, and not our DFT code's. The cells weren't relaxed again in our DFT code, which would usually change the energies only slightly. A capture's relaxation and emission peak are more sensitive to that."}, "notes": ["Charges from +2 to −2 were calculated, in a supercell of 81 atoms whose images lie 10.8 Å apart. There, at one mean-value k-point, away from Γ, VASP relaxed 27 defect structures with PBEsol, and then, with r²SCAN, the best at each charge that the defect held. A relaxation stops, often at its first step in the second functional, once it is predicted to gain under 4 meV more in the first or 8 meV in the second, and that gain is counted. One that runs out of steps may have up to 50 meV left. The size correction (after Kumagai and Oba) uses a static permittivity of 8.5 to 15.4 by axis.", "The remaining notes are on the crystal's structure and ground state.", "The gap in r²SCAN is typically 20 to 30% too narrow, by our tests."], "caution": "Some of these results are doubtful; see the notes after them.", "values": {"host_band_gap_eV": 3.22, "stable_charges": [2, 0, -1], "further_charges_may_be_stable": true, "transition_levels": [{"charges": "+2/0", "above_valence_band_eV": 0.2, "below_conduction_band_eV": 3.02}, {"charges": "0/-1", "above_valence_band_eV": 1.87, "below_conduction_band_eV": 1.35}], "formation_energy_with_fermi_level_at_valence_band_top_eV": {"+2": 1.25, "0": 1.64, "-1": 3.51}, "formation_energy_with_fermi_level_in_mid_gap_eV": 1.64, "growth_for_these_energies": {"chemical_potentials_from_elements_at_0_K_eV": {"Mn": -4.25, "V": -6.36}, "in_equilibrium_with": ["solid Ba₂P₂O₇ from the Materials Project", "solid BaVO₂(PO₄) from the Materials Project", "solid BaMn(PO₄)₂ from OQMD", "solid BaV(PO₄)₂ from OQMD"]}, "unpaired_electrons": {"+2": null, "0": 2, "-1": 3}, "capture_of_a_carrier": {"charge_before": -1, "captures": "hole", "zero_phonon_line_eV": 1.87, "relaxation_energy_eV": null, "mean_phonon_energy_meV": null, "huang_rhys_factor": null, "classical_barrier_to_nonradiative_capture_eV": null, "emission_peak_if_radiative_eV": null, "emission_width_at_300_K_eV": null}}, "structure": {"cell": {"a": 4.747, "b": 8.826, "c": 9.494, "alpha": 89.07, "beta": 77.82, "gamma": 79.05}, "sites": [["Ba", "1a", 0, 0, 0], ["Ba", "2i", 0.421, 0.7863, 0.412], ["V", "2i", 0.2522, 0.5998, 0.7682], ["P", "2i", 0.1906, 0.6288, 0.1348], ["P", "2i", 0.2879, 0.1492, 0.2873], ["O", "2i", -0.0031, 0.7548, 0.2378], ["O", "2i", 0.0055, 0.2041, 0.2263], ["O", "2i", 0.0543, 0.4826, 0.1317], ["O", "2i", 0.2042, 0.1006, 0.4431], ["O", "2i", 0.2399, 0.5433, 0.6098], ["O", "2i", 0.2689, 0.6865, 0.9831], ["O", "2i", 0.4417, 0.2886, 0.2932], ["O", "2i", 0.4748, 0.575, 0.1959], ["O", "2i", 0.4717, 0.0162, 0.1895]], "relaxed_in": "r²SCAN", "starting_structure": "a guess, made by putting other elements into another crystal's structure, and relaxing or resizing it with learned potentials"}, "ground_state": {"method": "r²SCAN", "program": "our DFT code", "energy_above_hull_meV_per_atom": 0, "magnetic_order": "none"}, "notes_on_the_results": {"notes": ["Those differ slightly, which adds to the error of any difference between the runs, and can by itself fail a check.", "Aligned by the mean electrostatic potential, HSE06's valence-band top lies 0.78 eV below r²SCAN's, and its conduction-band bottom 0.48 eV above r²SCAN's, whose gap is 1.95 eV with the supercell's settings. Unless it is said below, a deep level stays put while those edges move, so its depth changes by that edge's shift.", "The formation energies and levels are from single points in our DFT code with r²SCAN, at the same k-point, on the structures that VASP relaxed: the perfect cell's and the defect's at charges of +2, 0, −1 and −2. The elements' energies are our DFT code's too, as the chemical potentials are. The structures, the spins, the orbitals that decide which states count and the relaxation that follows a capture are VASP's. So are r²SCAN's own gap and band edges above, and the energy by which the perfect crystal traps a carrier, which therefore compares only roughly with the energies here. Any other structure's energy is VASP's, plus the two codes' difference at the nearest of those charges.", "The level (+2/0) is where those two charges cross, but the charge +1 may be stable between them, since not every starting structure settled in the search for a distortion that traps its electron. The charge of 0 may not be stable at all, since the state at a charge of +1 may lie lower.", "At a charge of +2, it has 5 O at 1.59 to 1.85 Å, where V had 5 O at 1.61 to 1.91 Å. At a charge of 0, with two unpaired electrons and 76% of the atoms' spin on one Mn, it has 6 O at 1.78 to 1.96 Å, where V had 5 O at 1.61 to 1.91 Å. At a charge of −1, with three unpaired electrons and 90% of the atoms' spin on one Mn, it has 5 O at 1.71 to 1.92 Å, where V had 5 O at 1.61 to 1.91 Å.", "By these energies the crystal can't form from O₂ at 1000 K and 1 bar (−1.10 eV for O), so the growth that needs the least of that gas is taken, whether or not it is the best.", "At a charge of −1 the defect can capture a hole from the valence-band top, which frees 1.87 eV. The energy that the atoms then give to phonons is uncertain, since before they move the captured carrier may lie partly in a band, so it isn't given, and nor is what follows from it. Any error in HSE06's gap passes into these energies. Transitions within Mn's own d or f shells weren't calculated. The hole is taken from its band's edge, though by this method it first traps itself in this crystal, by 0.83 eV, which would lower the zero-phonon line by as much.", "Where Mn has a partly filled d or f shell, its levels are less sure, since r²SCAN misplaces such a shell. At a charge of +2 a state with two unpaired electrons lay lowest in PBEsol, but had some of its charge in a band. So the one that was kept, with no unpaired electrons, may be an excited state, and that charge more stable than it seems. Not every starting structure settled in the search for a distortion that traps an electron at a charge of +2, so a lower state at a charge of +1 may have been missed.", "These further numbers aren't settled. A state at a charge of +1 isn't counted, since some of the charge is in a band. If it is counted, then by r²SCAN's own states, at +2, +1, 0, −1 and −2, the metastable (+2/+1) lies 0.42 eV above the valence-band top. A carrier in a wide orbital is counted from its band edge there, and moves with it from r²SCAN to HSE06. The energy of so spread a hole depends on the cell. At its one k-point, the perfect crystal's highest filled level lies 0.09 eV below the valence-band top.", "With the Fermi level at the valence-band top, the formation energy is 9.51 eV at a charge of −2. By these runs that charge is never stable, and in a larger cell the defect may not keep it.", "The level (+2/0) lies inside r²SCAN's own valence band, and would leave the gap if it moved with that edge to HSE06's. By this method, the last hole at a charge of +2 is bound hardly more deeply, if at all, than one that traps itself in the perfect crystal, which gains 0.83 eV with its self-interaction avoided. So it may belong or pass to the host, and that charge may not be stable. Only the nearest neighbours are listed, so longer bonds may be left out. In such a compound of V, HSE06's gap may be too wide as well as too narrow, and the levels' depths err with it. The edges' error also passes into the formation energies of charged states, and of those with a shallow or localised carrier."]}, "run_times": {"this_property": ["Our DFT code, r²SCAN single point (27 atoms, 36 k-points): 8 s on 16 vCPUs (Intel Xeon).", "Our DFT code, HSE06 single point with band energies (27 atoms, 36 k-points, bands at 3 k-points): 7.8 min on 32 vCPUs (Intel Xeon).", "Our DFT code, r²SCAN single point with band energies (27 atoms, 63 k-points, bands at 4 k-points): 11 s on 16 vCPUs (Intel Xeon).", "Our DFT code, r²SCAN DFPT Γ-point phonons, permittivity and Born charges with their ground state (27 atoms, 48 k-points, further k-points of its own for the field's response): 2.3 min on 16 vCPUs (Intel Xeon).", "pydefect, finite-size charge corrections, 27 runs: 2 to 3 s each on 4 vCPUs, summing to 64 s.", "Our DFT code, r²SCAN single point, 5 runs (81 atoms, 1 k-point): from 55 s to 3.4 min (spin-polarised) on 4 vCPUs (Intel Xeon), summing to 9.9 min.", "Its runs, timed or not, include those on the perfect crystal, and any on an element, but not those behind its hull of competing phases."]}}